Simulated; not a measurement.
{"formula": "CeTiAsO2", "space_group": "Cmcm", "property": "Bader charges", "method": {"name": "r²SCAN, with Bader's analysis of the density", "program": "our DFT code", "known_error": "In our tests on over 100 crystals, our DFT code's and VASP's mean charges of an element differed by 0.01 e in the median, and by about 0.3 e at most, in perchlorates, where our DFT code's match a calculation with all the electrons."}, "notes": ["A Bader charge is not an oxidation state: in a salt it's usually smaller, and in an alloy it also counts how the atoms share the space.", "Our own script averages the atoms' charges, and gives any maximum of the density on a bond between two like atoms of a non-metal or metalloid to those atoms.", "Electrons between the atoms, as in an electride, count as an atom's unless the density has a maximum there.", "The remaining notes are on the crystal's structure and ground state.", "r²SCAN leaves the 4f electron of trivalent Ce at the Fermi level, which can make an insulator a metal. A partly filled 4f shell has several states in r²SCAN, and a calculation can end in one that is up to 0.1 eV per atom above the lowest.", "Without a U, r²SCAN can turn an insulating oxide or halide with moments into a metal.", "r²SCAN can give a metal moments that are too large, or that the real one lacks, and can choose the wrong order."], "caution": "The crystal's structure or ground state is in some doubt; see the notes after the results.", "values": {"mean_charges_e": {"Ce": 2.12, "Ti": 1.83, "As": -1.36, "O": -1.29}, "mean_basin_volumes_Å3": {"Ce": 16.9, "Ti": 9.0, "As": 25.9, "O": 12.3}}, "structure": {"cell": {"a": 3.741, "b": 11.49, "c": 7.097}, "sites": [["Ce", "4c", 0, 0.2723, 0.25], ["Ti", "4a", 0, 0, 0], ["As", "4c", 0, 0.5447, 0.25], ["O", "8f", 0, 0.1626, 0.5537]], "relaxed_in": "r²SCAN", "starting_structure": "a calculated one from the Alexandria database"}, "ground_state": {"method": "r²SCAN", "program": "our DFT code", "energy_above_hull_meV_per_atom": 0, "magnetic_order": "ferromagnetic", "kind_of_order_is_decided_in_this_method": false}, "notes_on_the_results": {"notes": ["The remaining notes are on the crystal's structure and ground state.", "The magnetic order is undecided, since the lowest states are too close to rank with confidence."]}, "run_times": {"this_property": ["Our DFT code, r²SCAN single point with Bader charges, with its SCF unconverged (20 atoms, 384 k-points, spin-polarised): 8.9 min on 16 vCPUs (AMD EPYC).", "Our DFT code, r²SCAN single point with Bader charges (20 atoms, 384 k-points, spin-polarised): 53 min on 32 vCPUs (Intel Xeon).", "Together these used 30 vCPU-hours."]}}